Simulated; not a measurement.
{"material": "amorphous SiO₂/largely crystalline HfO₂ with an oxide layer of 75% Sm and 25% P", "family": "dipole layers between amorphous silica and largely crystalline hafnia", "design": {"dopant": "Sm", "codopant": "P", "share": 25}, "added_cations_1e14_per_cm2": {"P": 1.81, "Sm": 5.44}, "method": "Learned potentials made this structure. NEP89 quenched the two films, and PET-MAD relaxed them, and then, with every mass set to 25 u, melted the middle of the stack at 5000 K, held it at 3200 K for 4.5 ps, cooled it to 1400 K in 9 ps and then to 100 K, and relaxed it. r²SCAN in our DFT code at 500 eV (PAW, Γ point, dipole correction) then relaxed it for up to 12 steps, towards 0.12 eV/Å. Atoms tagged 0 stayed where the potentials put them, and those tagged 2 moved as one body. The undoped stacks' and crystalline oxides' values were calculated beforehand in our DFT code, with the same PAW files. A threshold shift is the vacuum step of a blank, which is the same stack with a layer of HfO₂, less this stack's. The learned potential is poor for open 4f shells, so it melted Y in place of Sm, and only the DFT relaxation tells the two apart. There Sm is trivalent, with its 4f electrons held in the core, so their levels are left out of the gap. In trials with P alone, no chain of bonds joined the silica to the hafnia in 3 of 16 cells. The shift of such a cell is that of two separate faces with the oxide between them, and not of a bonded gate stack.", "check_against_measurements": "This method missed its check: for six elements, differences between mean shifts were 0.32 V off, where 0.25 was allowed and predicting no change gives 0.44. That supports a large change's direction, and not its size. The other quantities are unchecked. No measured shift was compared for P. No measured shift was compared for Sm.", "limits": "There is no silicon channel, gate metal or fixed charge, and the layer was put at the interface by hand. The potentials have no explicit long-range electrostatics. PET-MAD's energies favour large dipoles more than r²SCAN's do, so it probably exaggerates differences between layers. The slab's free faces can set its gap. The melt's height is fixed by an assumed volume for each oxide, which the added thickness mostly repeats.", "note": "This is one small glass. Its step scatters from glass to glass by 0.6 to 1.2 V, depending on the layer, so only the mean of many is a prediction. A state's shares are as our DFT code divides it among the atoms, and another division would give other shares.", "caution": "Some of these results are doubtful; see the notes after them.", "zero_of_the_shifts": "The blank only adds HfO₂ to HfO₂, which should shift nothing, yet its vacuum step lies 0.26 ± 0.05 V from that of the stack with no layer, for an unknown cause. So the zero of these shifts is unsure by about that much, and those from the blank were mostly more negative than the measured ones.", "threshold_shift_of_all_cells_V": {"mean": -0.531, "standard_error": 0.08, "cells": 126, "mean_from_the_stack_with_no_layer": -0.278}, "r2SCAN": {"vacuum_step_hafnia_less_silica_eV": -1.78, "slab_gap_eV": 4.029, "highest_filled_state_shares": {"O": 0.95, "Si": 0.01, "Hf": 0.04, "P": 0.0, "Sm": 0.0}, "lowest_empty_state_shares": {"O": 0.37, "Si": 0.0, "Hf": 0.62, "P": 0.0, "Sm": 0.01}, "threshold_shift_V": 0.864, "largest_force_left_eV_per_angstrom": 0.416, "dopants": {"P": {"effective_coordination_number": 3.91, "oxygen_bond_angstrom": 1.541, "share_of_its_oxygens_on_Si": 0.12, "share_of_its_oxygens_on_Hf": 0.38}, "Sm": {"effective_coordination_number": 4.89, "oxygen_bond_angstrom": 2.316, "share_of_its_oxygens_on_Si": 0.6, "share_of_its_oxygens_on_Hf": 0.36}}, "Si_O_Si_bridges": 38, "oxygens_on_one_Si": 21, "O_O_bonds": 0}, "structure_from_the_learned_potentials": {"cell_angstrom": [10.5, 10.5, 30.0], "elements": "O O O O O O O O O O Si O O Si O Si O Si Si Si O O Si O Si Si O O O O O O O O O Si Si Si Si O O O O Si Si Si Si O O O O O O Si O Si Si Si O Si Si O O O Si O O O O O O O O O Hf O O Hf O O O O Hf Hf O Hf Hf O O O O O O O Hf Hf Hf O O O Hf O O O O Hf O O O O O Hf Hf O O O O Hf O O O Hf Hf O O Hf Hf O O O Hf O Hf O O Hf Hf O Hf O Hf O O O O O O P Sm Sm O O O P Sm O O O O O Sm Sm Sm O O O", "tags": "1111110101100110011011001100011111101000000011001010110101000101010000002122121222221111211211111221122111122212122222112121221122222111112122111111111111111111111111", "positions_angstrom": [[1.383, 7.444, 12.137], [6.132, 9.439, 12.99], [9.961, 10.136, 11.192], [1.6, 0.439, 9.858], [9.821, 3.838, 10.34], [3.184, 6.199, 13.601], [4.453, 9.65, 6.927], [9.317, 3.394, 12.8], [8.537, 1.467, 6.479], [9.543, 6.275, 11.233], [2.689, 7.736, 13.153], [7.376, 3.233, 5.166], [0.946, 4.693, 7.168], [4.453, 6.396, 18.336], [10.145, 3.127, 15.222], [6.876, 3.673, 9.089], [5.668, 2.308, 6.691], [0.925, 2.159, 15.642], [1.929, 1.968, 10.327], [7.638, 4.477, 6.207], [7.465, 4.779, 10.133], [6.953, 2.122, 9.641], [7.037, 1.801, 5.951], [3.736, 7.984, 8.986], [0.004, 3.486, 11.734], [0.047, 10.317, 9.707], [4.227, 7.091, 6.58], [0.634, 2.072, 6.759], [2.06, 8.692, 7.061], [8.562, 5.827, 16.457], [2.057, 8.404, 14.514], [4.107, 5.828, 10.575], [8.384, 8.327, 18.756], [0.826, 2.134, 11.6], [10.151, 6.333, 13.764], [10.15, 5.696, 7.191], [10.096, 8.446, 18.511], [1.544, 3.213, 7.497], [5.978, 0.838, 9.338], [6.539, 0.26, 5.574], [0.088, 8.867, 8.893], [5.784, 6.479, 8.556], [7.687, 3.846, 7.705], [4.573, 2.698, 7.817], [5.247, 9.18, 11.687], [4.808, 7.004, 9.751], [0.469, 8.68, 7.311], [9.09, 5.178, 6.066], [5.686, 7.905, 10.785], [5.279, 3.87, 8.731], [5.511, 10.484, 10.683], [10.352, 9.984, 6.535], [3.238, 2.577, 11.018], [8.915, 2.761, 14.219], [9.738, 0.863, 8.666], [0.275, 6.266, 12.296], [5.798, 6.813, 6.949], [9.037, 5.225, 10.095], [4.536, 1.378, 8.773], [9.944, 0.983, 7.065], [3.575, 8.362, 7.397], [3.732, 8.702, 12.32], [6.461, 5.6, 6.12], [5.64, 9.825, 16.431], [6.073, 9.755, 6.79], [8.98, 3.31, 17.715], [9.519, 5.755, 8.685], [6.605, 8.215, 6.638], [3.15, 3.108, 7.156], [6.627, 10.364, 8.206], [1.504, 2.949, 9.085], [10.481, 7.232, 6.794], [4.648, 1.407, 23.017], [2.23, 3.162, 15.914], [1.145, 8.128, 24.406], [1.143, 9.382, 22.823], [1.056, 0.983, 14.573], [6.394, 5.543, 23.306], [5.628, 3.957, 16.079], [1.148, 6.656, 23.019], [6.394, 4.168, 24.776], [8.142, 9.384, 22.824], [9.895, 5.545, 23.306], [4.647, 2.876, 24.408], [6.411, 3.517, 19.034], [10.139, 5.062, 17.708], [0.897, 4.313, 20.748], [9.864, 5.501, 21.205], [8.145, 6.659, 23.016], [8.277, 5.219, 19.14], [2.814, 4.995, 21.18], [1.148, 4.13, 22.826], [8.676, 1.166, 14.074], [10.216, 6.732, 18.782], [4.901, 8.964, 20.724], [5.897, 1.563, 19.686], [7.872, 3.803, 20.702], [2.897, 1.729, 24.834], [2.895, 4.17, 24.785], [7.907, 1.191, 19.388], [7.084, 4.636, 17.472], [9.89, 1.73, 24.834], [2.897, 6.98, 24.834], [6.282, 0.078, 21.129], [5.217, 10.055, 18.921], [1.074, 9.921, 20.525], [0.791, 5.967, 16.255], [6.394, 9.42, 24.782], [8.146, 1.412, 23.008], [4.645, 6.658, 23.015], [4.012, 2.434, 20.016], [9.893, 0.294, 23.307], [4.684, 4.21, 20.642], [6.394, 6.977, 24.833], [9.895, 6.98, 24.832], [4.651, 9.383, 22.821], [4.642, 4.131, 22.825], [2.895, 0.294, 23.306], [3.288, 10.379, 17.293], [6.518, 5.367, 21.143], [1.144, 1.406, 23.023], [8.27, 9.835, 20.452], [4.647, 8.128, 24.406], [9.869, 10.154, 18.884], [2.895, 9.421, 24.775], [8.145, 2.878, 24.402], [9.896, 1.724, 18.822], [3.05, 9.991, 21.033], [8.145, 4.136, 22.82], [6.4, 1.727, 24.831], [8.144, 8.128, 24.407], [9.894, 4.171, 24.778], [6.397, 0.291, 23.306], [9.805, 8.364, 20.755], [9.787, 3.007, 20.478], [9.601, 7.212, 15.415], [8.435, 6.918, 20.287], [5.984, 6.232, 17.808], [1.145, 2.88, 24.411], [4.01, 4.903, 18.803], [2.896, 5.542, 23.311], [9.89, 9.421, 24.779], [6.864, 8.154, 20.757], [1.291, 8.694, 18.904], [3.486, 6.831, 17.053], [5.882, 1.719, 14.797], [1.313, 1.304, 19.664], [4.811, 0.027, 17.466], [3.644, 4.434, 11.993], [10.296, 10.239, 13.306], [1.037, 4.757, 12.127], [8.882, 8.87, 14.516], [10.362, 8.484, 16.833], [5.968, 3.221, 14.748], [6.984, 10.249, 14.645], [5.024, 1.551, 17.645], [5.137, 3.858, 13.64], [7.54, 3.564, 14.65], [0.676, 1.601, 17.162], [9.853, 0.353, 21.272], [2.097, 8.578, 16.766], [2.668, 2.28, 18.214], [2.76, 5.3, 15.61], [4.304, 7.46, 19.559], [1.127, 4.043, 18.743], [6.297, 2.735, 21.298]]}, "structure_after_r2SCAN": {"cell_angstrom": [10.5, 10.5, 30.0], "elements": "O O O O O O O O O O Si O O Si O Si O Si Si Si O O Si O Si Si O O O O O O O O O Si Si Si Si O O O O Si Si Si Si O O O O O O Si O Si Si Si O Si Si O O O Si O O O O O O O O O Hf O O Hf O O O O Hf Hf O Hf Hf O O O O O O O Hf Hf Hf O O O Hf O O O O Hf O O O O O Hf Hf O O O O Hf O O O Hf Hf O O Hf Hf O O O Hf O Hf O O Hf Hf O Hf O Hf O O O O O O P Sm Sm O O O P Sm O O O O O Sm Sm Sm O O O", "tags": "1111110101100110011011001100011111101000000011001010110101000101010000002122121222221111211211111221122111122212122222112121221122222111112122111111111111111111111111", "positions_angstrom": [[1.473, 7.411, 11.775], [6.062, 9.474, 13.004], [9.95, 10.173, 11.144], [1.607, 0.434, 9.851], [9.792, 3.791, 10.229], [3.236, 6.546, 13.539], [4.453, 9.65, 6.927], [9.337, 3.613, 12.688], [8.537, 1.467, 6.479], [9.536, 6.249, 11.17], [2.594, 7.915, 12.876], [7.376, 3.233, 5.166], [0.946, 4.693, 7.168], [4.894, 7.144, 18.018], [10.612, 3.402, 14.91], [6.876, 3.673, 9.089], [5.668, 2.308, 6.691], [1.39, 2.532, 15.481], [1.946, 1.957, 10.308], [7.638, 4.477, 6.207], [7.44, 4.778, 10.137], [6.952, 2.126, 9.639], [7.037, 1.801, 5.951], [3.736, 7.984, 8.986], [0.023, 3.538, 11.618], [0.046, 10.318, 9.678], [4.227, 7.091, 6.58], [0.634, 2.072, 6.759], [2.06, 8.692, 7.061], [9.016, 6.421, 16.207], [1.698, 8.718, 14.048], [4.107, 5.83, 10.533], [8.788, 9.059, 18.517], [0.813, 2.143, 11.596], [10.361, 6.4, 13.595], [10.15, 5.696, 7.191], [10.496, 9.164, 18.174], [1.544, 3.213, 7.497], [5.978, 0.838, 9.338], [6.539, 0.26, 5.574], [0.088, 8.867, 8.893], [5.784, 6.479, 8.556], [7.687, 3.846, 7.705], [4.573, 2.698, 7.817], [5.234, 9.238, 11.662], [4.814, 7.021, 9.744], [0.469, 8.68, 7.311], [9.09, 5.178, 6.066], [5.656, 7.925, 10.803], [5.279, 3.87, 8.731], [5.547, 10.521, 10.682], [10.352, 9.984, 6.535], [3.249, 2.524, 11.029], [9.202, 3.061, 14.191], [9.738, 0.863, 8.666], [0.359, 6.283, 12.099], [5.798, 6.813, 6.949], [9.01, 5.197, 10.062], [4.536, 1.378, 8.773], [9.944, 0.983, 7.065], [3.575, 8.362, 7.397], [3.65, 8.932, 12.164], [6.461, 5.6, 6.12], [5.934, 10.305, 16.318], [6.073, 9.755, 6.79], [9.433, 3.961, 17.52], [9.519, 5.755, 8.685], [6.605, 8.215, 6.638], [3.15, 3.108, 7.156], [6.627, 10.364, 8.206], [1.504, 2.949, 9.085], [10.481, 7.232, 6.794], [5.125, 2.167, 22.736], [2.669, 3.582, 15.604], [1.623, 8.888, 24.126], [1.62, 10.142, 22.543], [1.625, 1.119, 14.727], [6.872, 6.304, 23.025], [5.873, 4.485, 15.901], [1.625, 7.417, 22.738], [6.871, 4.929, 24.496], [8.619, 10.144, 22.543], [10.372, 6.305, 23.026], [5.124, 3.636, 24.127], [6.827, 4.256, 18.787], [10.534, 5.74, 17.539], [1.388, 5.068, 20.493], [10.349, 6.251, 20.916], [8.622, 7.42, 22.736], [8.697, 5.925, 18.842], [3.306, 5.775, 20.892], [1.626, 4.891, 22.546], [9.0, 1.467, 14.12], [10.62, 7.476, 18.531], [5.371, 9.624, 20.499], [6.362, 2.281, 19.491], [8.348, 4.52, 20.428], [3.374, 2.489, 24.553], [3.372, 4.93, 24.504], [8.362, 1.953, 19.214], [7.505, 5.262, 17.149], [10.368, 2.49, 24.553], [3.374, 7.74, 24.554], [6.742, 0.794, 20.893], [5.633, 10.743, 18.766], [1.523, 10.57, 20.248], [1.236, 6.505, 16.083], [6.872, 10.18, 24.501], [8.623, 2.172, 22.727], [5.123, 7.419, 22.734], [4.501, 3.2, 19.825], [10.37, 1.054, 23.026], [5.17, 5.001, 20.329], [6.871, 7.738, 24.553], [10.372, 7.74, 24.552], [5.128, 10.143, 22.541], [5.12, 4.892, 22.545], [3.372, 1.054, 23.026], [3.712, 11.209, 17.165], [7.013, 6.116, 20.863], [1.622, 2.167, 22.743], [8.722, 10.538, 20.219], [5.124, 8.888, 24.125], [10.274, 10.849, 18.623], [3.373, 10.181, 24.495], [8.622, 3.638, 24.122], [10.36, 2.415, 18.68], [3.502, 10.61, 20.736], [8.622, 4.896, 22.54], [6.877, 2.487, 24.55], [8.622, 8.889, 24.127], [10.371, 4.932, 24.497], [6.875, 1.052, 23.025], [10.249, 9.08, 20.548], [10.278, 3.763, 20.282], [10.147, 7.669, 15.086], [8.885, 7.631, 20.01], [6.391, 6.872, 17.412], [1.622, 3.64, 24.13], [4.389, 5.62, 18.401], [3.373, 6.302, 23.03], [10.367, 10.181, 24.498], [7.33, 8.875, 20.539], [1.696, 9.438, 18.538], [3.914, 7.735, 16.819], [6.183, 2.136, 14.69], [1.784, 1.982, 19.494], [5.247, 0.689, 17.315], [3.714, 4.442, 12.026], [10.681, 10.548, 13.176], [1.107, 4.775, 11.917], [9.171, 9.161, 14.215], [10.703, 9.142, 16.511], [6.294, 3.633, 14.657], [7.241, 10.481, 14.452], [5.624, 2.184, 17.433], [5.589, 4.247, 13.457], [7.903, 3.919, 14.794], [1.098, 2.208, 17.044], [10.323, 1.095, 20.979], [2.429, 9.515, 16.32], [3.164, 2.963, 17.987], [3.332, 5.797, 15.652], [4.857, 8.069, 19.352], [1.576, 4.741, 18.505], [6.772, 3.493, 21.058]]}, "notes_on_the_results": {"known_limit": "Where our DFT code holds a lanthanide's 4f shell in the core, it uses pslibrary's PAW files with an added f projector. That projector was set by agreement with VASP, so a repeat in VASP isn't wholly independent. "}, "run_times": ["melt and quench of 2 cells with the learned potential PET-MAD, 64 runs (166 atoms): 2,978 to 6,451 s each on 4 vCPUs (AMD EPYC, Intel Xeon).", "r²SCAN relaxation in our DFT code, 128 runs (166 atoms): 169 to 1,270 s each on 16 vCPUs (AMD EPYC, Intel Xeon).", "HSE06 single point in our DFT code, 3 runs (166 atoms): 434 to 578 s each on 16 vCPUs (AMD EPYC)."]}